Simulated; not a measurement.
{"formula": "MgZn17In", "space_group": "R3m", "property": "optical response and colour of a metal", "method": {"name": "r²SCAN", "program": "dft", "known_error": "In our tests on 21 metals, its reflectance near 633 nm missed the measured one by 4 percentage points in the median, but by 19 to 28 in copper, TiN and AuAl₂, and in an earlier test by 38 in VN."}, "notes": ["The spectrum is that of independent particles, without local fields or spin–orbit coupling. The free electrons' damping isn't calculated, but taken as 0.1 eV. The transitions between bands are smeared by 0.1 eV, and their lifetimes, which would smooth peaks and dips, are left out.", "A reflectance is a flat surface's at normal incidence, and the colour is that of its mirror reflection in daylight. They and ε are means over polarisations. The film is free-standing and has that mean ε, and the sunlight is AM1.5G. The sphere is far smaller than the wavelength, and a value for a range is a mean over photon energy.", "The lowest plasmon is taken as the first energy at which ε₁ rises through zero with an ε₂ under 2, or under 5 if that zero is sharp. The strongest peak of energy loss can lie far higher. Over 8 eV ε₁ often grazes zero, so the plasmon can be many eV wide, and another zero could have counted. Its energy hasn't been tested against measurement."], "caution": "The crystal's structure or ground state is in some doubt; see the notes after the results.", "structure": {"cell": {"a": 8.768, "c": 13.397}, "sites": [["Mg", "3a", 0, 0, 0.0187], ["Zn", "3a", 0, 0, 0.2429], ["Zn", "3a", 0, 0, 0.4373], ["Zn", "9b", 0.1666, 0.8334, 0.1683], ["Zn", "9b", 0.1683, 0.8317, 0.8294], ["Zn", "9b", 0.1663, 0.8337, 0.5201], ["Zn", "18c", 0.0233, 0.3587, 0.0036], ["In", "3a", 0, 0, 0.7313]], "relaxed_in": "r²SCAN", "starting_structure": "a calculated one from the Alexandria database"}, "values": {"unscreened_plasma_energy_of_free_electrons_eV": 6.21, "least_unscreened_plasma_energy_over_polarisations_eV": 5.97, "polarisation_of_plasmon_and_onset": "none, as they are those of the mean ε", "lowest_plasmon_eV": 11.71, "interband_onset_eV": null, "reflectance_percent": {"450 nm": 84, "550 nm": 83, "633 nm": 82, "650 nm": 82}, "permittivity_at_633_nm": {"ε1": -34, "ε2": 27}, "interband_ε2": {"0.5 eV": 261, "0.75 eV": 130, "1 eV": 74, "1.25 eV": 47, "1.5 eV": 36, "2 eV": 26, "3 eV": 8.3, "5 eV": 1.8}, "plasmonic_quality_−ε1/ε2_at_633_nm": 1.2, "colour_CIELAB": {"L*": 93, "a*": 0, "b*": -1, "C*": 1}, "sunlight_absorbed_by_an_opaque_piece_percent": 15, "daylight_through_a_10_nm_film_percent": 12, "width_of_hyperbolic_range_eV": 0.0, "absorption_of_a_small_sphere_in_water_um2_per_um3": {"400 to 700 nm": 5.5, "700 to 1350 nm": 1.4}, "mean_interband_ε2_from_800_to_2500_nm": 93}, "ground_state": {"method": "r²SCAN", "program": "dft", "energy_above_hull_meV_per_atom": 62, "magnetic_order": "none"}, "notes_on_the_results": {"notes": ["The free electrons' plasma energy is 6.21 eV (6.3 across c and 6.0 along c). With the transitions between bands, the lowest plasmon lies at 11.71 eV, where the mean ε₁ rises through zero and ε₂, with the free electrons' part, is 0.67.", "The mean ε₂ of the transitions between bands is already over 1 at 0.3 eV, the lowest energy that is looked at, so no onset is given. A clear window, in which it stays under 1 just above the plasmon, is looked for only where the plasmon lies under 5 eV.", "The absorption of a small sphere of it in water has no strong, clear peak between 0.5 and 5 eV, but rises to 80 μm² per μm³ by 5 eV. The sphere's plasmon needs ε₁ near −3.5 and a small ε₂.", "The remaining notes are on the crystal's structure and ground state.", "The crystal's relaxation moved far from the starting structure."]}, "run_times": {"this_property": ["r²SCAN single point with independent-particle optics (19 atoms, 200 k-points, 205 bands, k·p interpolation between the k-points): 6.5 min on 4 vCPUs (Intel Xeon)."]}}